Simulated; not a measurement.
{"fragment": "CH3O", "formula": "CH3O", "covered_by": "chd*, 2 in the cell, or 1.2 a nm²", "abbreviations": {"chd": "1,3-cyclohexadiene, C6H8"}, "face": "Ru(10-15)", "about": "Part of a network of reactions for the thermal atomic layer deposition of Ru on itself. The slab was cut from the crystal at rev-vdW-DF2's lattice (a = 2.711, c = 4.276 Å), and is 7.2 Å thick, with its lowest 50% of atoms held. It has narrow (0001) terraces, between steps of both close-packed sorts. In rev-vdW-DF2's tests of this slab with Cl, CO and an adatom, a finer k-mesh than the energies' moved an energy of adsorption by up to 0.01 eV (0.6%), a wider cell (where the site was the same) by 0.01 eV (0.6%), and more held layers by 0.13 eV (7.0%), where the percentages are of those energies' mean size.", "method": "Plane-wave PAW DFT in our DFT code. rev-vdW-DF2 made the structures and vibrations, from starts that learned potentials proposed, and r²SCAN+rVV10, optB88-vdW and RPBE are single points on those structures. optB88-vdW is close kin to rev-vdW-DF2, so their agreement shows little. RPBE has no dispersion, so it binds large fragments too weakly, to the slab and to each other. A star marks what is adsorbed. Energies are electronic, with no zero-point energy unless they say so. PET-MAD ran with D3 dispersion. The slab is Ru100, with its lowest 50 atoms held, in a cell of 1.69 nm² by 25 Å, with a dipole correction. Its k-mesh is 2×2 shifted for structures and 2×2 shifted for energies, which are extrapolated from a Gaussian smearing of 0.2 eV. Each energy had a search for lower electronic states. rev-vdW-DF2's also tested for a magnet, and the other methods have spin only where it found one. In a bond or a structure the slab's atoms are marked (s) and the layer's (l), and z is from the slab's highest atom under the layer alone. Atoms count as bonded within 1.22 times the sum of their covalent radii plus 0.1 Å, and hollows of different stacking aren't told apart. Wavenumbers are with the slab held still, so by the reduced mass the stretch of a bond to one of its atoms is too low, by up to about half where that atom is much the lighter. The layer is held still too, so the stretch of a heavy atom's bond to one of its light atoms can be several times too low. The layer's copies are spectators, and whatever the equation names is added to them. Every structure has that same count, which stay whole on the slab but are arranged anew, and its energy is taken against the layer alone, as its own search arranged it, which needn't be the lowest way. What is added can squeeze the spectators into the rest of a small cell, which can cost more than on a wide face at this coverage. Only a metal atom that is added, bare or in a complex, may bond to spectators, and not if one of its ligands is their like. Any other bond to one counts as another species, and so as another step. Whether such a layer would form, or last at a process's temperature, isn't tested here.", "the_layer_alone_in_rev-vdW-DF2": {"copies_by_their_bonds": {"C to 1 Ru (×4)": 2}}, "known_errors": ["Against 9 binding energies of H, O and small molecules on Ru, Rh and Ir, derived from measurements, the mean absolute error was 0.33 eV (29% of the mean size) in rev-vdW-DF2, 0.49 (43%) in r²SCAN+rVV10, 0.33 (29%) in optB88-vdW and 0.29 (25%) in RPBE. In rev-vdW-DF2, all of them were too strong. RPBE's error is mostly that of NH₃ and two alkanes, which it binds too weakly or not at all. In rev-vdW-DF2, 7 differences between them of over 0.2 eV (0.61 on average) were 25% off, and 100% had the right sign. So rev-vdW-DF2 missed our pass mark (0.2 eV and 25%, with differences under 50% off and 85% right in sign). Trends between faces are barely tested. No measured case had a halogen, a precursor or a large ligand, or was on Mo or a compound.", "That check is of clean faces. Among spectators only two values were checked, water's binding among O on Ru and CO's barrier to burning among O on Rh (with 0.44 of a layer, against the measured 0.5), and the mean absolute error was 0.18 eV (20% of the mean size) in rev-vdW-DF2, 0.33 (37%) in r²SCAN+rVV10, 0.18 (21%) in optB88-vdW and 0.27 (30%) in RPBE. These are too few for a pass.", "A lower arrangement may exist. A fragment that is no step's reactant has seldom had such a start.", "Of 161 random states and tops on covered faces, a search twice as long from another seed found one lower by over 0.1 eV for 29 (18%), by 1.12 eV at most, and only a higher one for 25. It found one for 1 of the 2 that had none.", "In 14 random cases with no spin in the narrower cells, VASP's r²SCAN+rVV10 gave the saddles' heights over their two ends within 0.008 eV of this program's on average (1.0% of their mean size), and 0.04 eV at worst."], "search": "The learned potential PET-MAD relaxed 66 starts, and then 32 changes to the lowest. Some were set aside, as it broke up (2 starts). Another learned potential relaxed the lowest again. DFT relaxed 4 of the proposed structures.", "reaction": "CH4(g) + H2O(g) → CH3O* + 1.5 H2(g)", "its_energy_eV": {"covered": {"rev-vdW-DF2": 0.1, "r²SCAN+rVV10": 0.09, "optB88-vdW": -0.01, "RPBE": 0.87, "range": "0.88 eV, 329% of their mean size (0.11 eV without RPBE)", "signs": "too near zero to tell"}, "clean": {"rev-vdW-DF2": -0.03, "r²SCAN+rVV10": -0.05, "optB88-vdW": -0.11, "RPBE": 0.65}}, "rise_from_the_clean_face_eV": {"rev-vdW-DF2": 0.13, "r²SCAN+rVV10": 0.13, "optB88-vdW": 0.11, "RPBE": 0.22, "range": "0.11 eV, 75% of their mean size (0.02 eV without RPBE)", "signs": "agree"}, "in_rev-vdW-DF2": {"bonded": "O to 2 Ru", "bonded_on_the_clean_face": "O to 2 Ru", "bonds_to_the_slab_Å": {"O5–Ru(s)": [2.06, 2.06]}, "own_bonds_Å": {"C1–H2": 1.1, "C1–H3": 1.1, "C1–H4": 1.1, "C1–O5": 1.43}, "bader_charge_e": -0.49, "bader_charges_e": {"C1": 0.47, "H2": 0.02, "H3": 0.02, "H4": 0.01, "O5": -1.01}, "work_function_eV": {"the_layer_alone": 4.21, "with_it": 4.11}, "wavenumbers_cm-1": "76 120 121 198 341 347 968 1121 1127 1399 1420 1426 2880 2958 2984", "to_the_nearest_spectators_Å": ["H4–H(l) 2.28", "H3–H(l) 3.07"], "structure_Å": "C1 0.00 0.00 2.38; H2 -0.44 0.81 2.98; H3 0.48 -0.73 3.05; H4 -0.79 -0.50 1.78; O5 1.00 0.55 1.52; Ru(s) 0.55 1.94 0.06; Ru(s) 1.91 -0.58 0.06; H(l) -2.86 -1.26 2.33; H(l) 0.09 -3.77 2.77"}, "notes": ["Some of the clean face's values are from a cell of another width."], "run_times": ["a search for a fragment's layers with the learned potential PET-MAD (198 atoms): 7,000 s on 16 vCPUs (AMD EPYC).", "anneals by molecular dynamics, and relaxations with a learned potential, and not DFT (128 atoms): 88 s on one shared H100.", "relaxations with a learned potential, and not DFT, 2 runs (128 to 133 atoms): 2 s each on one shared H100.", "rev-vdW-DF2 relaxation of a slab in our DFT code, 8 runs (128 to 133 atoms): 254 to 1,604 s each on 16 vCPUs (AMD EPYC, Intel Xeon).", "rev-vdW-DF2 single point on a slab in our DFT code, with a search for lower electronic states, 3 runs (128 to 133 atoms): 129 to 1,712 s each on 16 vCPUs (AMD EPYC, Intel Xeon).", "a search for a fragment's poses with the learned potential PET-MAD (105 atoms): 179 s on 16 vCPUs (AMD EPYC).", "a search for a fragment's poses among spectators with the learned potential PET-MAD (133 atoms): 397 s on 16 vCPUs (AMD EPYC).", "r²SCAN+rVV10 single point on a slab in our DFT code, with a search for lower electronic states, 2 runs (128 to 133 atoms): 284 to 910 s each on 16 vCPUs (AMD EPYC, Intel Xeon).", "optB88-vdW single point on a slab in our DFT code, with a search for lower electronic states, 2 runs (128 to 133 atoms): 104 to 118 s each on 16 vCPUs (AMD EPYC, Intel Xeon).", "RPBE single point on a slab in our DFT code, with a search for lower electronic states, 2 runs (128 to 133 atoms): 68 to 77 s each on 16 vCPUs (AMD EPYC, Intel Xeon).", "rev-vdW-DF2 force constants of an adsorbate by finite differences in our DFT code (133 atoms): 1,199 s on 16 vCPUs (AMD EPYC)."]}